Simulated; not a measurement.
{"formula": "AgGe2AsS6", "space_group": "C2/c", "property": "spin–orbit splittings at the band edges", "method": {"name": "r²SCAN with spin–orbit coupling", "program": "dft", "known_error": "In our tests on 11 semiconductors with no atom heavier than tellurium, r²SCAN's split-off energies were typically 5% under the measured ones (in Carrier and Wei, arXiv:cond-mat/0403409), while its gaps are usually too narrow, and its spin splittings have had only one test against measurement (Sakano et al., arXiv:1205.3005)."}, "notes": ["The bands, and so the gap, were made self-consistent with spin–orbit coupling, with no atom moved.", "The crystal has an inversion, which with time reversal keeps every level twofold, so no band's spins are split.", "Coordinates of k are in the reciprocal axes of the conventional cell.", "The remaining notes are on the crystal's structure and ground state.", "r²SCAN puts Cu's and Ag's filled d levels too high, so such a compound's gap is typically 0.6 to 1.1 eV too narrow, and can close."], "structure": {"cell": {"a": 12.806, "b": 10.756, "c": 6.914, "beta": 109.82}, "sites": [["Ag", "4e", 0, 0.2194, 0.25], ["Ge", "8f", 0.2202, 0.4074, 0.1926], ["As", "4e", 0, 0.7635, 0.25], ["S", "8f", 0.098, 0.0955, 0.6267], ["S", "8f", 0.1441, 0.4513, 0.4417], ["S", "8f", 0.1514, 0.2178, 0.111]], "relaxed_in": "r²SCAN", "starting_structure": "a calculated one from the Alexandria database"}, "values": {"r²SCAN_gap_without_the_coupling_eV": 1.3, "r²SCAN_gap_with_the_coupling_eV": 1.3, "valence_top_at": "zone-boundary point k = (1, 0, 0)", "conduction_bottom_at": "Γ", "valence_spin_splitting_meV": 0, "valence_spin_splitting_coefficient_α_eV_Å": 0, "conduction_spin_splitting_meV": 0, "conduction_spin_splitting_coefficient_α_eV_Å": 0}, "ground_state": {"method": "r²SCAN", "program": "dft", "energy_above_hull_meV_per_atom": 88, "magnetic_order": "none"}, "notes_on_the_results": {"notes": ["Without the coupling, neither edge is a threefold level that lies clear of the other bands, so no split-off energy is given."]}, "run_times": {"this_property": ["r²SCAN+SOC single point with band energies (20 atoms, 30 k-points, with a search for the band edges over many further k-points): 31 s on 16 vCPUs (AMD EPYC)."]}}